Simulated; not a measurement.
{"formula": "LaNiAuSn2", "space_group": "P4/nmm", "property": "electric field gradients and quadrupole couplings", "method": {"name": "r²SCAN", "program": "our DFT code", "known_error": "These runs use's own PAW data, which differ from the ground state's."}, "notes": ["The gradients are for atoms at rest. Vzz is the tensor's principal value of largest size. A coupling is the size of eQVzz/h, for the isotope's tabulated quadrupole moment Q (Stone, IAEA, INDC(NDS)-0833, 2021). A site's number counts its element's sites in the structure's order.", "Spin–orbit coupling is left out, which can move the gradients at and beside Au and Sn. In our tests it moved some heavy elements' by next to nothing, and Bi's in Bi₂Se₃ by over half."], "caution": "Some of these results are doubtful; see the notes after them.", "values": {"sites": {"La": {"Vzz_1e21_V_per_m2": 2.09, "asymmetry": 0.0, "isotope": "139La", "quadrupole_coupling_size_MHz": 10.4, "highest_NQR_line_MHz": 2.23}, "Ni": {"Vzz_1e21_V_per_m2": -1.24, "asymmetry": 0.0, "isotope": "61Ni", "quadrupole_coupling_size_MHz": 4.85, "highest_NQR_line_MHz": 2.43}, "Au": {"Vzz_1e21_V_per_m2": -14.1, "asymmetry": 0.0, "Vzz_axis": "along c", "isotope": "197Au", "quadrupole_coupling_size_MHz": 186, "highest_NQR_line_MHz": 93.1}, "Sn1": {"Vzz_1e21_V_per_m2": -11.4, "asymmetry": 0.0}, "Sn2": {"Vzz_1e21_V_per_m2": -1.84, "asymmetry": 0.0}}}, "structure": {"origin_choice": 2, "cell": {"a": 4.586, "c": 10.45}, "sites": [["La", "2c", 0.25, 0.25, 0.2518], ["Ni", "2c", 0.25, 0.25, 0.611], ["Au", "2a", 0.75, 0.25, 0], ["Sn", "2b", 0.75, 0.25, 0.5], ["Sn", "2c", 0.25, 0.25, 0.8481]], "relaxed_in": "r²SCAN", "starting_structure": "a calculated one from the Open Quantum Materials Database"}, "ground_state": {"method": "r²SCAN", "program": "our DFT code", "energy_above_hull_meV_per_atom": 0, "magnetic_order": "none"}, "notes_on_the_results": {"notes": ["By Löwdin's projections in our DFT code, Au's d orbitals hold 9.64 electrons, and dxy + dx²−y² − (dxz + dyz)/2 − dz² is +0.04, with z along the axis of Vzz. These counts move charge from anions to cations, so they compare only between sites with like neighbours, and to about 0.03 electron. A positive imbalance makes Vzz more positive, but uneven p orbitals, which aren't counted, often outweigh it.", "The gradient at Au is less sure than the known error says. Those of linear gold(I) were 11 to 38% too small, and those of square-planar gold(III) up to 1.9 mm/s off, most of all where the measured one is near zero.", "The gradient at Ni is less sure than the known error says. In our repeats of gradients over 0.3 × 10²¹ V/m² that passed our other checks, our DFT code's and VASP's sizes differed by over a quarter at 17 of 48 sites of Ni, against 4% of the sites of most other elements.", "At La, Ni, Sn1 and Sn2, a coarser mesh of k-points may change the gradient by up to a quarter, or by 0.04 × 10²¹ V/m² where it is small.", "The remaining notes are on the crystal's structure and ground state.", "The crystal's relaxation began in space group P2_1/m with 10 atoms in the primitive cell, and ended within 0.03 Å of the higher symmetry of space group P4/nmm."]}, "run_times": {"this_property": ["Our DFT code, r²SCAN single point with electric field gradients (10 atoms, 1,848 k-points): 4.0 min on 4 vCPUs (Intel Xeon).", "Our DFT code, r²SCAN single point with electric field gradients on a coarser k-mesh as a check (10 atoms, 800 k-points): 2.0 min on 4 vCPUs (Intel Xeon).", "Our DFT code, r²SCAN single point (10 atoms, 384 k-points): 53 s on 4 vCPUs (AMD EPYC).", "Together these used 27 vCPU-minutes."]}}